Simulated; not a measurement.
{"formula": "SrMg3TiN4", "space_group": "I4_1/a", "property": "point defect", "of": {"defect": "O on N's site", "site": ["N", "16f", 0.0848, 0.0837, 0.9422]}, "method": {"name": "HSE06 supercell at one k-point, with the atoms held where r²SCAN left them after a search in PBEsol, and corrected for its size", "program": "VASP 6.6.1, with our DFT code for the band gap and the permittivities, and pydefect 0.10.1 for the correction"}, "notes": ["Each charge's spin was chosen at a k-point that splits degenerate levels, and in PBEsol unless another came close there, so a higher one may be the true one. Only the nearest neighbours are listed, so longer bonds may be left out.", "The remaining notes are on the crystal's structure and ground state.", "The gap in r²SCAN is typically 20 to 30% too narrow, by our tests."], "caution": "Some of these results are doubtful; see the notes after them.", "structure": {"origin_choice": 2, "cell": {"a": 11.845, "c": 13.731}, "sites": [["Sr", "16f", 0.2446, 0.0042, 0.3155], ["Mg", "16f", 0.0158, 0.4021, 0.8177], ["Mg", "16f", 0.023, 0.4083, 0.5596], ["Mg", "16f", 0.0237, 0.4078, 0.0626], ["Ti", "16f", 0.0273, 0.4205, 0.31], ["N", "16f", 0.0631, 0.0862, 0.4276], ["N", "16f", 0.0657, 0.0787, 0.1943], ["N", "16f", 0.0758, 0.0759, 0.6864], ["N", "16f", 0.0848, 0.0837, 0.9422]], "relaxed_in": "r²SCAN", "starting_structure": "a guess, made by putting other elements into another crystal's structure, and relaxing or resizing it with learned potentials"}, "values": {"host_band_gap_eV": 3.59, "stable_charges": null, "transition_levels": [{"charges": "+1/0", "above_valence_band_eV": null, "below_conduction_band_eV": null}, {"charges": "0/-1", "above_valence_band_eV": null, "below_conduction_band_eV": null}]}, "ground_state": {"method": "r²SCAN", "program": "our DFT code", "energy_above_hull_meV_per_atom": 0, "magnetic_order": "none"}, "notes_on_the_results": {"notes": ["Charges from +1 to −1 were calculated, in a supercell of 72 atoms whose images lie 10.8 Å apart. There, at one mean-value k-point, away from Γ, VASP relaxed 15 defect structures with PBEsol, and then, with r²SCAN, the best at each charge that the defect held. A relaxation stops, often at its first step in the second functional, once it is predicted to gain under 4 meV more in the first or 8 meV in the second, and that gain is counted. One that runs out of steps may have up to 50 meV left. The size correction (after Kumagai and Oba) uses a static permittivity of 15 to 22 by axis. Of three sites it is on the one that is lowest at a charge of +1, by 0.12 and 0.22 eV in PBEsol. Its other charges were started only there, and on another site its levels may differ. Of the four sites that N has, only three were calculated.", "VASP then ran HSE06 on four of the defect's structures and on the perfect cell, with the atoms held. Those are the states that were stable in r²SCAN or might become so, and the hybrid hasn't tested any other charge. The valence-band top is the perfect cell's highest level, moved by r²SCAN's step from its k-point to the true top, and the gap of 3.6 eV is HSE06's by our DFT code.", "As the Fermi level rises through the gap, the defect's charge seems to go from +1 to 0, then −1. (+1/0) isn't settled: at a charge of 0, the study in r²SCAN, with self-interaction taken out, traps its electron, and the hybrid binds it less than that study does, and by under 0.6 eV if at all, on a structure from that study. Whatever that state's energy, the charges +1 and −1 cross 3.34 eV above the valence-band top and 0.26 eV below the conduction-band bottom, so the donor level is at least that deep. (0/−1) isn't settled: at a charge of 0, the study in r²SCAN, with self-interaction taken out, traps its electron, and the hybrid binds it less than that study does, and by under 0.6 eV if at all, on a structure from that study. The charge of −1 may not be stable at all, since the state at a charge of 0 may lie lower.", "Counting from the valence-band top, the study from r²SCAN's energies, in the same gap, has (+1/0) at 2.89 eV. That study's energy at a charge of 0 isn't plain r²SCAN's, whose self-interaction tends to spread a carrier. The trapped electron's energy is taken from its orbital, as calculated in the same structure without that carrier.", "At a charge of +1, it has 1 Ti at 1.99 Å and 3 Mg at 2.07 to 2.24 Å, where N had 1 Ti at 1.93 Å and 3 Mg at 2.09 to 2.21 Å. At a charge of −1, with two unpaired electrons and 47% of the atoms' spin on eight Ti, it has 1 Ti at 1.99 Å and 3 Mg at 2.05 to 2.23 Å, where N had 1 Ti at 1.93 Å and 3 Mg at 2.09 to 2.21 Å.", "With self-interaction taken out, the study in r²SCAN traps an electron 0.70 eV from the conduction-band bottom, at a charge of 0. Methods can differ by half an eV or more on such a carrier, even on one structure.", "These further numbers aren't settled. A state at a charge of 0 isn't counted, since a carrier is bound less than in r²SCAN with its self-interaction taken out. If it is counted, then by HSE06's own states, at +1, 0 and −1, (+1/0) lies 0.39 eV below the conduction-band bottom, and (0/−1) lies 0.13 eV below the conduction-band bottom.", "No starting structure put a second electron into the first one's distortion, so a state with two may lie lower than any here, which would deepen its level or add one.", "HSE06 often makes so wide a gap too narrow, by a few tenths of an eV or, in the widest, by over 2 eV, so levels may lie further from one edge or both than is given, and one just inside the true gap may be missed."], "on_the_method": {"known_error": "Twenty donors' levels were 0.13 eV from measured ones on average, but the eight deeper than 0.1 eV were 0.3 off and the worst 1.2."}}, "run_times": {"this_property": ["Our DFT code, r²SCAN single point (72 atoms, 16 k-points): 14 s on 16 vCPUs (Intel Xeon).", "Our DFT code, HSE06 single point with band energies (72 atoms, 2×2×2 k-mesh, bands at 2 k-points): 4.5 min on 32 vCPUs (Intel Xeon).", "Our DFT code, r²SCAN single point with band energies (72 atoms, 3×3×3 k-mesh, bands at 4 k-points): 13 s on 16 vCPUs (AMD EPYC).", "Our DFT code, r²SCAN DFPT Γ-point phonons, permittivity and Born charges with their ground state (72 atoms, 16 k-points, further k-points of its own for the field's response): 10 min on 16 vCPUs (Intel Xeon).", "pydefect, finite-size charge corrections, 20 runs: 2 to 3 s each on 4 vCPUs, summing to 45 s.", "Its runs, timed or not, include those on the perfect crystal, and the semilocal search for the defect's structures."]}}